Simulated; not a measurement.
{"formula": "La2Mg2In3", "space_group": "Cmcm", "property": "orbital make-up of the electronic states", "method": {"name": "r²SCAN, with Löwdin's projections of the states", "program": "our DFT code", "known_error": "In our tests on 61 crystals, our DFT code and VASP agreed within 0.05 eV on a centre and 1 point on a share nine times in ten, but another choice of orbitals often changes a share by 10 to 60% of itself, and typically moves a centre by 0.1 eV, or by 0.3 for an early metal's d and 0.7 for a metal's p."}, "notes": ["Our DFT code projects the states on free atoms' orbitals, made orthogonal by Löwdin's method, and our own script averages over energy, so counts and shares are approximate.", "A shell's centre is the mean energy of the middle 80% of its filled states, over all its element's atoms, and its marks are the means around their 10% and 90% points. Its count includes its share of the bonds, so a formally empty shell has one too.", "Energies are from the Fermi level, and states are counted down to −12 eV, or −17 for La 5d, In 5s and In 5p. A shell may have gaps between its marks, so its centre is a mean and needn't be a level. Weight in a distant band can pull a mark far out, and the centre too.", "Densities of states are of both spins, and are converged to about 5%, except beside narrow peaks and in dips. Those at the Fermi level are averaged over about 0.1 eV, so beside a steep edge they take in its tail.", "The rest of the states lies in shells that aren't named, such as most elements' outer s, or in no orbital, as between the atoms. Most metals' empty p shells aren't projected on, so their neighbours' counts and shares take in part of that weight.", "The d shell of La is wide enough to take in part of the neighbours' states, so its weight in the filled states and at the Fermi level can be too high.", "The f shell of La is empty in the free atom, so its count is mixed in from other states, and its weight in the filled states and at the Fermi level depends much on the projection.", "These states are calculated without spin–orbit coupling, which would split In 5p."], "values": {"filled_shells": {"La 5d": {"electrons_per_atom": 2.1, "centre_eV": -1.48, "lower_mark_eV": -5.2, "upper_mark_eV": -0.3}, "La 4f": {"electrons_per_atom": 0.1, "centre_eV": -0.98, "lower_mark_eV": -3.3, "upper_mark_eV": -0.2}, "In 5s": {"electrons_per_atom": 1.2, "centre_eV": -5.58, "lower_mark_eV": -7.0, "upper_mark_eV": -2.7}, "In 5p": {"electrons_per_atom": 2.7, "centre_eV": -1.62, "lower_mark_eV": -4.4, "upper_mark_eV": -0.4}}, "states_at_the_fermi_level_per_eV_per_atom": 0.34, "mean_states_per_eV_per_atom_in_ranges_from_the_fermi_level": {"−1.5 to 0 eV": 0.76, "−0.3 to 0 eV": 0.46, "0 to 0.3 eV": 0.32, "0 to 1.5 eV": 0.53}, "shares_at_the_fermi_level_percent": {"La 5d": 51, "In 5p": 37, "La 4f": 5, "In 5s": 2, "the rest": 6}, "states_at_the_fermi_level_per_eV_per_atom_of_its_element": {"La 5d": 0.61, "La 4f": 0.056, "In 5s": 0.013, "In 5p": 0.29}}, "structure": {"cell": {"a": 4.786, "b": 20.904, "c": 7.865}, "sites": [["La", "4c", 0, 0.0504, 0.25], ["La", "4c", 0, 0.8455, 0.25], ["Mg", "8f", 0, 0.3097, 0.5569], ["In", "4c", 0, 0.2234, 0.25], ["In", "8f", 0, 0.4388, 0.069]], "relaxed_in": "r²SCAN", "starting_structure": "a calculated one from the Alexandria database"}, "ground_state": {"method": "r²SCAN", "program": "our DFT code", "energy_above_hull_meV_per_atom": 9, "magnetic_order": "none"}, "notes_on_the_results": {"notes": ["Within 1.5 eV of the Fermi level the density of states, per eV and atom and averaged over about 0.1 eV, is highest (1.37) at −0.55 eV. It stays above half of that from −1.13 to −0.33 eV. Within 1.5 eV of the Fermi level it is lowest (0.25) at +0.40 eV."]}, "run_times": {"this_property": ["Our DFT code, r²SCAN single point with density of states (14 atoms, 320 k-points, 1,764-point k-mesh for the density of states): 66 s on 16 vCPUs (AMD EPYC)."]}}